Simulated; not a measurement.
{"formula": "Sc2Cr4Co3C3", "space_group": "C2/c", "property": "plasma frequency and Fermi velocity", "method": {"name": "r²SCAN", "program": "The DFT code and BoltzTraP2 26.3.1", "known_error": "In our tests on 28 metals, its plasma frequencies missed the measured ones by 13% in the median and were mostly too high, most of all in the magnets Fe and FeSn, at 1.7 and 2.6 times the measured."}, "notes": ["BoltzTraP2 interpolated the bands from 604 irreducible k-points. The sums over the Fermi surface are at 300 K, without spin–orbit coupling. The plasma frequency is Drude's, unscreened. All electrons are taken to have one mean free path λ, which isn't calculated. Correlations that make electrons heavier are left out.", "These are the figures of the magnetic order that is given, and can change much with that order.", "The remaining notes are on the crystal's structure and ground state.", "r²SCAN puts the magnetic metals Cr, Fe and Co too low in energy beside many of their compounds, so one that has been made can seem unstable, most of all where that element is among its competing phases.", "r²SCAN can give a metal moments that are too large, or that the real one lacks, and can choose the wrong order."], "structure": {"cell": {"a": 8.743, "b": 5.074, "c": 12.867, "beta": 103.97}, "sites": [["Sc", "8f", 0.0375, 0.0805, 0.879], ["Cr", "8f", 0.1111, 0.4051, 0.0799], ["Cr", "8f", 0.2283, 0.4215, 0.4203], ["Co", "4e", 0, 0.4192, 0.25], ["Co", "8f", 0.2491, 0.1641, 0.2503], ["C", "4c", 0.25, 0.25, 0], ["C", "8f", 0.0871, 0.2619, 0.4999]], "relaxed_in": "r²SCAN", "starting_structure": "a calculated one from the Open Quantum Materials Database"}, "values": {"plasma_frequency_eV": 2.36, "rms_fermi_velocity_1e5_m_per_s": 1.89, "resistivity_times_mean_free_path_1e-16_ohm_m2": 18.1, "lowest_plasma_frequency_eV": 1.29, "highest_plasma_frequency_eV": 2.81, "resistivity_times_mean_free_path_along_best_axis_1e-16_ohm_m2": 13.1, "resistivity_times_mean_free_path_along_worst_axis_1e-16_ohm_m2": 51.7, "spin_polarisation_of_current_percent": -51}, "ground_state": {"method": "r²SCAN", "program": "dft", "energy_above_hull_meV_per_atom": 75, "magnetic_order": "ferromagnetic"}, "notes_on_the_results": {"notes": ["The plasma frequency is 2.81 eV along a, 2.69 along b and 1.29 normal to the ab plane, with a root mean square of 2.36.", "The resistivity times λ is 13.1 × 10⁻¹⁶ Ω m² along a, 14.4 along b and 51.7 normal to the ab plane, with a harmonic mean of 18.1.", "The mean plasma frequency is 1.17 eV for the majority spin and 2.05 eV for the minority spin, which add in squares. In these sums the two spins have 0.34 and 0.34 states per eV and atom, with root-mean-square velocities of 1.32 and 2.32 × 10⁵ m/s. With one relaxation time, the current's spin polarisation is 51%, in favour of the minority spin."]}, "run_times": {"this_property": ["r²SCAN single point with band energies, 9 runs (24 atoms, 336 k-points, spin-polarised): from 47 s (bands at 86 k-points) to 3.8 min (bands at 213 k-points) on 16 vCPUs, summing to 19 min.", "BoltzTraP2, band interpolation and Boltzmann transport, 3 runs (24 atoms): from 5 s (24 bands, 86 irreducible k-points) to 6 s (24 bands, 604 irreducible k-points) on 4 vCPUs (AMD EPYC), summing to 17 s.", "Together these used 5.0 vCPU-hours."]}}